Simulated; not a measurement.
{"formula": "Ba2CaCrO6", "space_group": "Fm-3m", "property": "relaxed structure and formation energy", "method": {"name": "r²SCAN", "program": "dft", "known_error": "On oxides and halides in our tests, it missed measured formation enthalpies by 0.07 eV per atom and volumes by 1% on average. Its competing phases and elements may have used any of our builds. Put on one zero, their energies agreed within 0.13 meV per atom in nine of ten, but about one magnetic run in fifty ended in another state."}, "notes": ["A learned potential took the relaxation's first steps, and DFT finished it. No distortion of lower symmetry was looked for, except any that an order of spins or orbitals brings, so the crystal may be unstable against one.", "The hull is built from a list of measured and predicted phases of these elements, in the same method. Most of those were relaxed by a learned potential and then loosely by DFT, which in a few left the potential's cell as it was.", "In our tests the cohesive energies of 22 transition metals missed by 0.4 eV per atom on average, and a compound carries its elements' errors in proportion.", "The formation energy is relative to bcc Ba, fcc Ca, antiferromagnetic bcc Cr and O₂ molecules.", "Our list of phases has no other structure of this formula, so none was compared.", "The relaxed crystal is itself among the listed phases, one from the Materials Project."], "structure": {"cell": {"a": 8.208}, "sites": [["Ba", "8c", 0.25, 0.25, 0.25], ["Ca", "4a", 0, 0, 0], ["Cr", "4b", 0.5, 0.5, 0.5], ["O", "24e", 0.2768, 0, 0]], "relaxed_in": "r²SCAN", "before_relaxation": {"source": "a calculated one from the Open Quantum Materials Database", "space_group": "Fm-3m", "cell": {"a": 8.214}, "sites": [["Ba", "8c", 0.25, 0.25, 0.25], ["Ca", "4a", 0, 0, 0], ["Cr", "4b", 0.5, 0.5, 0.5], ["O", "24e", 0.2752, 0, 0]]}}, "values": {"formation_energy_eV_per_atom": -2.648, "energy_above_hull_meV_per_atom": 98, "cohesive_energy_eV_per_atom": 5.32, "band_gap_eV": 0.72, "gap_is_direct": false, "least_direct_gap_eV": 0.77, "density_g_per_cm3": 5.56, "volume_Å3_per_atom": 13.82, "magnetic_order": "none", "dimensions_of_bonding": 3, "is_polar": false, "nearest_neighbours_Å": {"Cr–O": 1.83, "Ca–O": 2.27, "Ba–O": 2.91}, "neighbours": {"Ba": "12 O at 2.91 Å [BaO₁₂ cuboctahedron]", "Ca": "6 O at 2.27 Å [CaO₆ octahedron]", "Cr": "6 O at 1.83 Å [CrO₆ octahedron]", "O": "1 Cr at 1.83 Å, 1 Ca at 2.27 Å and 4 Ba at 2.91 Å"}, "shortest_distances_of_other_pairs_Å": {"Ba–Ca": 3.55, "Ba–Cr": 3.55}, "lowest_mixture_of_other_formulas": [{"formula": "BaCrO4", "space_group": "Pnma", "share_of_atoms": 0.6, "formation_energy_eV_per_atom": -2.583, "structure_is_from": "the Materials Project"}, {"formula": "BaO", "space_group": "Fm-3m", "share_of_atoms": 0.2, "formation_energy_eV_per_atom": -2.759, "structure_is_from": "the Materials Project"}, {"formula": "CaO", "space_group": "Fm-3m", "share_of_atoms": 0.2, "formation_energy_eV_per_atom": -3.219, "structure_is_from": "the Materials Project"}], "energy_above_that_mixture_meV_per_atom": 98}, "notes_on_the_results": {"notes": ["Through its 12 O, Ba shares faces with 6 Ba, 4 Ca and 4 Cr, and corners with 12 Ba. Through its 6 O, Ca shares faces with 8 Ba, and corners with 6 Cr. Through its 6 O, Cr shares faces with 8 Ba, and corners with 6 Ca.", "No lower state came from starting with parallel spins.", "The band gap is indirect, from Γ to X. The least direct gap lies at X.", "At its size, the gap in r²SCAN is typically 20 to 40% too narrow, by our tests, and can be under half the real one."]}, "run_times": {"relaxation_and_ground_state": ["The learned potential PET-OMat, first guess at the structure, which DFT may not use (10 atoms): 13 s on 4 vCPUs (AMD EPYC).", "r²SCAN single point, 5 runs (10 atoms): from 5 s (5×5×5 k-mesh, light settings) to 10 s (7×7×7 k-mesh) on 4 vCPUs (AMD EPYC), summing to 38 s.", "r²SCAN relaxation (10 atoms, 5×5×5 k-mesh, 5 steps): 10 s on 4 vCPUs (AMD EPYC).", "r²SCAN single point with band energies, 3 runs (10 atoms, 6×6×6 k-mesh): from 7 s (bands at 6 k-points) to 10 s (bands at 48 k-points) on 4 vCPUs (AMD EPYC), summing to 26 s.", "Together these used 5.8 vCPU-minutes."]}}